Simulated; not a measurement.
{"material": "amorphous Si₀.₆Mg₀.₄O₁.₆ on GaN", "family": "amorphous insulators on GaN and silicon carbide", "design": {"channel": "GaN", "host": "Si", "guest": "Mg", "share": 0.4, "nitrogen": 0}, "what": "one cell of amorphous Si₀.₆Mg₀.₄O₁.₆", "formula": "Mg18O72Si27", "method": "Quenched from the melt with the learned potential PET-MAD, which also gave the vibrations, and relaxed with its cell in r²SCAN (our DFT code). The gap with vibrations is from one snapshot, so its difference from the gap at rest is noisy. A gap is at Γ. It passes over one filled level for every 20 anions, and up to as many empty ones that are spread over fewer than ten atoms. The optical permittivity is from r²SCAN in VASP.", "check_against_measurements": {"summary": "Barriers for holes were compared with 18 photoemission values from three groups, mostly of simple oxides on GaN. A change of insulator within one group's values was 0.63 eV off, against 1.03 eV for predicting no change, but among the metal oxides alone it was hardly better than predicting no change. Barriers for electrons failed the same check (1.6 eV off, no better than no change), and oxynitrides, the interface's own dipole and the other properties are unchecked.", "properties": {"barrier for holes": {"bar": "missed, with an error in a change of 0.63 eV, where 0.5 was allowed and predicting no change gives 1.03", "least_change_taken_as_resolved": "0.65 eV"}}, "failed": {"barrier for electrons": "an error in a change of 1.63 eV, against a bar of 0.50 and 1.60 for predicting no change"}}, "known_limit": "Against 12 measured cases on GaN and SiC, ten of this method's conduction edges were within about 0.8 eV, as often high as low. MgO's was about 3 eV too low, and that of an oxide of Al and Ti 1.5 eV too high. So a change in the barrier for electrons between insulators was no better than predicting none.", "caveats": ["By our own rule, a cell is partly crystallised if its cations' strongest Bragg peak is over half a perfect crystal's. Glassy ones have 0.15 to 0.4 of it, and some lie between.", "The hybrid's gaps of these glasses can miss those of real films by about 2 eV either way. Silica's is 9.9 eV against a measured 8.9 (Afanas'ev and Stesmans, 2000), and MgO's barriers on GaN are 2.3 eV for holes and 0.1 for electrons, against a measured 1.2 and 2.8 (Supardan and colleagues, 2019)."], "quench_ps": 13.8, "partly_crystallised": false, "density_g_cm3": 2.335, "optical_permittivity_zz": 2.24, "gap_ev": {"r2scan": 4.343, "hse06": 5.429, "dielectric_dependent_pbe0": 8.141, "dielectric_dependent_pbe0_with_vibrations": 7.664}, "cations": {"Mg": {"anions_around": 4.333, "median_bond_angstrom": 2.012}, "Si": {"anions_around": 4.0, "median_bond_angstrom": 1.625}}, "largest_force_left_ev_angstrom": 0.01, "structure_from_learned_potential": {"lattice_angstrom": [[11.952, 0.0, 0.0], [0.0, 11.952, 0.0], [0.0, 0.0, 11.952]], "sites_fractional": [["Mg", 0.3287, 0.8838, 0.5396], ["O", 0.7333, 0.6184, 0.5366], ["Mg", 0.1749, 0.5125, 0.7397], ["O", 0.9332, 0.5294, 0.4655], ["O", 0.1524, 0.835, 0.0806], ["O", 0.4641, 0.7937, 0.1888], ["O", 0.4634, 0.4551, 0.165], ["Si", 0.0493, 0.4904, 0.9569], ["O", 0.392, 0.0267, 0.5334], ["Mg", 0.4668, 0.6252, 0.2082], ["O", 0.6297, 0.2926, 0.5372], ["O", 0.1148, 0.0218, 0.1982], ["O", 0.5248, 0.9656, 0.9679], ["O", 0.6329, 0.3416, 0.7397], ["Si", 0.7736, 0.0101, 0.1442], ["O", 0.8338, 0.8158, 0.5333], ["O", 0.0742, 0.5598, 0.8482], ["O", 0.8089, 0.4679, 0.7943], ["O", 0.1707, 0.8648, 0.4828], ["O", 0.6364, 0.607, 0.1866], ["O", 0.1881, 0.2306, 0.1575], ["O", 0.4098, 0.2412, 0.2271], ["O", 0.2851, 0.614, 0.2619], ["O", 0.6175, 0.798, 0.4611], ["O", 0.9021, 0.0156, 0.6925], ["Mg", 0.4055, 0.4505, 0.7834], ["Si", 0.4372, 0.3663, 0.2654], ["O", 0.2584, 0.1884, 0.9149], ["Mg", 0.0046, 0.9022, 0.0141], ["Si", 0.8008, 0.5121, 0.4858], ["Si", 0.3842, 0.0957, 0.6483], ["O", 0.5495, 0.3803, 0.3411], ["Si", 0.5976, 0.0801, 0.9643], ["O", 0.8211, 0.0952, 0.2444], ["O", 0.1367, 0.5064, 0.3945], ["O", 0.4505, 0.2269, 0.4492], ["Si", 0.9929, 0.1603, 0.4357], ["Si", 0.7966, 0.4482, 0.9326], ["O", 0.6537, 0.1902, 0.3459], ["O", 0.6638, 0.1163, 0.8519], ["O", 0.0818, 0.6649, 0.5446], ["Mg", 0.3419, 0.3258, 0.5169], ["Mg", 0.8067, 0.1173, 0.7857], ["O", 0.4957, 0.1768, 0.9775], ["Si", 0.7665, 0.3719, 0.7106], ["O", 0.6858, 0.7571, 0.0263], ["O", 0.3674, 0.5983, 0.0454], ["O", 0.2589, 0.385, 0.7981], ["Si", 0.7192, 0.6406, 0.0728], ["O", 0.2575, 0.7584, 0.6313], ["Mg", 0.3915, 0.1141, 0.3518], ["O", 0.2293, 0.1072, 0.352], ["O", 0.0456, 0.8413, 0.6699], ["Mg", 0.1637, 0.3767, 0.1034], ["Si", 0.7718, 0.1263, 0.3651], ["Si", 0.5025, 0.72, 0.4512], ["Si", 0.2155, 0.9419, 0.1348], ["Si", 0.3398, 0.6488, 0.6087], ["Mg", 0.1369, 0.9633, 0.3662], ["O", 0.3109, 0.3741, 0.0457], ["O", 0.0996, 0.3547, 0.9467], ["Si", 0.574, 0.2716, 0.416], ["Si", 0.5452, 0.2952, 0.6432], ["Mg", 0.3411, 0.2076, 0.0712], ["O", 0.274, 0.1925, 0.6152], ["O", 0.4039, 0.8098, 0.4077], ["O", 0.9199, 0.4673, 0.9849], ["O", 0.0439, 0.2074, 0.3198], ["O", 0.6864, 0.9231, 0.2032], ["O", 0.0009, 0.0267, 0.4439], ["O", 0.1037, 0.2471, 0.7536], ["O", 0.3325, 0.4138, 0.355], ["O", 0.1148, 0.5308, 0.0704], ["O", 0.7569, 0.4951, 0.3564], ["O", 0.492, 0.1762, 0.6753], ["O", 0.8469, 0.2632, 0.7181], ["O", 0.4447, 0.3846, 0.634], ["Si", 0.1908, 0.2895, 0.8632], ["O", 0.8768, 0.9588, 0.0799], ["Si", 0.4048, 0.469, 0.0359], ["Si", 0.0207, 0.9605, 0.7359], ["Si", 0.2682, 0.5382, 0.3696], ["O", 0.7156, 0.5467, 0.9772], ["O", 0.0567, 0.2152, 0.5501], ["Si", 0.1281, 0.785, 0.5813], ["Si", 0.4056, 0.8707, 0.2807], ["O", 0.8294, 0.6148, 0.1578], ["O", 0.7725, 0.7114, 0.3442], ["O", 0.3266, 0.5756, 0.7171], ["O", 0.7977, 0.4172, 0.5834], ["O", 0.2997, 0.0187, 0.0659], ["O", 0.7425, 0.3299, 0.9526], ["O", 0.2728, 0.8949, 0.2553], ["O", 0.3543, 0.0224, 0.7531], ["O", 0.4606, 0.7049, 0.5819], ["Mg", 0.2223, 0.6541, 0.1067], ["Mg", 0.8688, 0.9668, 0.5351], ["O", 0.4755, 0.9828, 0.306], ["O", 0.4827, 0.4352, 0.9282], ["Si", 0.0604, 0.5378, 0.5036], ["O", 0.1214, 0.0384, 0.677], ["Mg", 0.3719, 0.0439, 0.9133], ["O", 0.3041, 0.5808, 0.496], ["Mg", 0.9851, 0.3317, 0.6568], ["Mg", 0.6306, 0.9352, 0.3522], ["Si", 0.7469, 0.7399, 0.4747], ["Mg", 0.5909, 0.3016, 0.9175], ["O", 0.028, 0.9503, 0.8661], ["O", 0.69, 0.0849, 0.0647], ["O", 0.863, 0.2005, 0.4385], ["O", 0.0856, 0.4553, 0.6088], ["Mg", 0.5821, 0.8616, 0.0839], ["Si", 0.1475, 0.1493, 0.2518], ["O", 0.7424, 0.0177, 0.4398], ["Si", 0.1439, 0.1659, 0.65], ["Si", 0.7495, 0.6013, 0.2685], ["O", 0.5069, 0.6183, 0.3708]]}, "structure_after_r2scan": {"lattice_angstrom": [[11.895, 0.189, 0.071], [0.189, 12.282, -0.086], [0.071, -0.086, 11.431]], "sites_fractional": [["Mg", 0.3299, 0.8939, 0.5722], ["O", 0.7349, 0.631, 0.5318], ["Mg", 0.1877, 0.5202, 0.7547], ["O", 0.9296, 0.5219, 0.4858], ["O", 0.1447, 0.8127, 0.0843], ["O", 0.4582, 0.7926, 0.1835], ["O", 0.468, 0.4589, 0.1765], ["Si", 0.0602, 0.4908, 0.9755], ["O", 0.397, 0.0286, 0.5189], ["Mg", 0.4643, 0.6307, 0.209], ["O", 0.6323, 0.2525, 0.5469], ["O", 0.112, 0.012, 0.1865], ["O", 0.5178, 0.9838, 0.9521], ["O", 0.6329, 0.34, 0.7427], ["Si", 0.7731, 0.9871, 0.1377], ["O", 0.8393, 0.8194, 0.5259], ["O", 0.1042, 0.5736, 0.8827], ["O", 0.8256, 0.4556, 0.7706], ["O", 0.1756, 0.864, 0.494], ["O", 0.634, 0.6125, 0.1679], ["O", 0.1992, 0.2134, 0.1467], ["O", 0.4118, 0.2518, 0.2349], ["O", 0.287, 0.6174, 0.2706], ["O", 0.617, 0.8076, 0.4675], ["O", 0.8983, 0.0198, 0.6974], ["Mg", 0.4159, 0.4491, 0.7869], ["Si", 0.4422, 0.3713, 0.2779], ["O", 0.275, 0.1903, 0.9084], ["Mg", 0.0055, 0.8802, 0.0113], ["Si", 0.7935, 0.5209, 0.4769], ["Si", 0.3801, 0.0955, 0.6394], ["O", 0.5542, 0.3751, 0.3596], ["Si", 0.599, 0.0877, 0.9581], ["O", 0.8204, 0.0781, 0.2333], ["O", 0.137, 0.5125, 0.4052], ["O", 0.4468, 0.2244, 0.4556], ["Si", 0.9884, 0.1599, 0.4289], ["Si", 0.8071, 0.4533, 0.9177], ["O", 0.6474, 0.1807, 0.3324], ["O", 0.6575, 0.138, 0.842], ["O", 0.076, 0.6705, 0.5549], ["Mg", 0.3385, 0.3283, 0.5248], ["Mg", 0.8038, 0.1322, 0.776], ["O", 0.517, 0.1909, 0.0041], ["Si", 0.7593, 0.3689, 0.688], ["O", 0.6615, 0.759, 0.9987], ["O", 0.365, 0.5936, 0.0475], ["O", 0.2671, 0.3837, 0.7942], ["Si", 0.7103, 0.6496, 0.0462], ["O", 0.2527, 0.7577, 0.6537], ["Mg", 0.3872, 0.1115, 0.3567], ["O", 0.2261, 0.0964, 0.3477], ["O", 0.0421, 0.8489, 0.6802], ["Mg", 0.1675, 0.3652, 0.1232], ["Si", 0.7684, 0.1188, 0.3565], ["Si", 0.5044, 0.7304, 0.4584], ["Si", 0.2086, 0.9205, 0.1286], ["Si", 0.3439, 0.6561, 0.6248], ["Mg", 0.1384, 0.9583, 0.3708], ["O", 0.3133, 0.3779, 0.0544], ["O", 0.1096, 0.3577, 0.9532], ["Si", 0.5733, 0.258, 0.4196], ["Si", 0.5434, 0.2798, 0.6528], ["Mg", 0.3609, 0.2212, 0.0691], ["O", 0.2694, 0.1884, 0.6116], ["O", 0.4042, 0.8179, 0.4154], ["O", 0.9274, 0.4756, 0.9739], ["O", 0.0422, 0.2, 0.3063], ["O", 0.6719, 0.9215, 0.1983], ["O", 0.9999, 0.0301, 0.4436], ["O", 0.1059, 0.251, 0.7576], ["O", 0.3349, 0.421, 0.3685], ["O", 0.1102, 0.516, 0.1044], ["O", 0.7679, 0.513, 0.3367], ["O", 0.4779, 0.1721, 0.6923], ["O", 0.8454, 0.2644, 0.6896], ["O", 0.4503, 0.3759, 0.6353], ["Si", 0.2011, 0.2917, 0.8633], ["O", 0.8743, 0.9141, 0.0895], ["Si", 0.407, 0.4683, 0.0441], ["Si", 0.019, 0.9693, 0.7422], ["Si", 0.2682, 0.5442, 0.381], ["O", 0.7213, 0.5552, 0.9466], ["O", 0.052, 0.2196, 0.5452], ["Si", 0.1276, 0.7859, 0.5919], ["Si", 0.3996, 0.8701, 0.2809], ["O", 0.825, 0.6353, 0.1307], ["O", 0.7674, 0.7231, 0.331], ["O", 0.3398, 0.5791, 0.7335], ["O", 0.7537, 0.4228, 0.5588], ["O", 0.2928, 0.978, 0.045], ["O", 0.7586, 0.3399, 0.9501], ["O", 0.2643, 0.8856, 0.2575], ["O", 0.3455, 0.0036, 0.7302], ["O", 0.4605, 0.7158, 0.5951], ["Mg", 0.2143, 0.6456, 0.1114], ["Mg", 0.8682, 0.9671, 0.5339], ["O", 0.4646, 0.9822, 0.2935], ["O", 0.4905, 0.4305, 0.936], ["Si", 0.0573, 0.5442, 0.5187], ["O", 0.1154, 0.0453, 0.6772], ["Mg", 0.3572, 0.0279, 0.901], ["O", 0.3055, 0.5895, 0.5093], ["Mg", 0.988, 0.3461, 0.6749], ["Mg", 0.6187, 0.9422, 0.3557], ["Si", 0.748, 0.749, 0.4699], ["Mg", 0.6067, 0.3038, 0.9275], ["O", 0.0336, 0.964, 0.8779], ["O", 0.7087, 0.059, 0.0377], ["O", 0.8564, 0.1973, 0.4261], ["O", 0.0888, 0.4654, 0.6279], ["Mg", 0.5673, 0.8692, 0.0716], ["Si", 0.1481, 0.135, 0.2396], ["O", 0.7381, 0.019, 0.4404], ["Si", 0.1373, 0.1679, 0.6468], ["Si", 0.7496, 0.6169, 0.2495], ["O", 0.5157, 0.6293, 0.3753]]}, "run_times": ["r²SCAN and HSE06 on the channel's crystal in our DFT code (4 atoms): 11 s on 16 vCPUs (Intel Xeon).", "melt, quench and vibrations of the glass with PET-MAD, 6 runs (117 atoms): 1,470 to 2,475 s each on 4 vCPUs (AMD EPYC, Intel Xeon).", "r²SCAN relaxation of the glass in our DFT code, 6 runs (117 atoms): 83 to 596 s each on 16 vCPUs (AMD EPYC, Intel Xeon).", "levels of the glass in our DFT code, once with HSE06 and twice with dielectric-dependent PBE0, 6 runs (117 atoms): 192 to 571 s each on 16 vCPUs (AMD EPYC, Intel Xeon).", "melt and quench of the insulator on the channel with PET-MAD, 10 runs (307 atoms): 1,361 to 2,527 s each on 16 vCPUs (AMD EPYC, Intel Xeon).", "r²SCAN relaxation of the stack in our DFT code, 10 runs (397 atoms): 345 to 885 s each on 16 vCPUs (AMD EPYC, Intel Xeon)."]}